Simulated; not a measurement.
{"formula": "Tm3B5O12", "space_group": "Pmna", "property": "refractive index and optical absorption", "method": {"name": "r²SCAN by independent particles, moved to HSE06's gap, without excitons, local fields, phonons or spin–orbit coupling", "program": "our DFT code", "known_error": "We have no test with 4f electrons held in the core, and in our tests on 54 other crystals with direct gaps over 1.2 eV, it missed the refractive index measured below the gap by 3% on average."}, "notes": ["The 4f electrons of Tm are held in the core, so every transition from or to them is missing, and the real crystal can absorb light below these onsets.", "The onsets share the error of HSE06's gap. In our tests on 19 crystals other than halides to which it gave over 6 eV, HSE06 missed the measured gap, mostly an edge of absorption, by 0.65 eV on average, and was usually too narrow.", "The remaining notes are on the crystal's structure and ground state.", "The measured crystal that matches it was made under high pressure, and may be only metastable at normal pressure.", "Tm is calculated as trivalent, with its 4f electrons held in the core, so their moment and levels are left out. Its PAW file is pslibrary's, regenerated with an added f projector that was set by agreement with VASP.", "The gap in r²SCAN is usually too narrow, but the 4f levels that are left out, above all Pr's and Tb's, can really lie inside a wide gap, and make the real one narrower still."], "values": {"refractive_index_at_long_wavelengths": 1.79, "electronic_permittivity": 3.2, "refractive_index_at_589_nm": 1.8, "refractive_index_at_589_nm_by_polarisation": {"along a": 1.82, "along b": 1.82, "along c": 1.78}, "birefringence_at_long_wavelengths": 0.035, "birefringence_at_589_nm": 0.036, "abbe_number": 82, "onset_of_direct_absorption_at_1_per_μm_eV": 7.57, "onset_above_band_gap_eV": 0.41, "onset_of_direct_absorption_at_10_per_μm_eV": 8.13, "direct_absorption_at_589_nm_per_μm": 0, "efficiency_of_an_ideal_solar_cell_0.5_μm_thick_by_direct_absorption_percent": 0.0}, "structure": {"cell": {"a": 12.738, "b": 4.569, "c": 12.42}, "sites": [["Tm", "4e", 0.1323, 0, 0], ["Tm", "8i", 0.1354, -0.0019, 0.3065], ["B", "4f", 0.3384, 0.5, 0], ["B", "4h", 0, 0.4567, 0.6263], ["B", "4h", 0, 0.4626, 0.8506], ["B", "8i", 0.2019, 0.4678, 0.1509], ["O", "4g", 0.25, 0.3402, 0.25], ["O", "4h", 0, 0.2417, 0.9301], ["O", "4h", 0, 0.2399, 0.3602], ["O", "4h", 0, 0.3034, 0.7386], ["O", "8i", 0.095, 0.3392, 0.1452], ["O", "8i", 0.0959, 0.3346, 0.5743], ["O", "8i", 0.2042, 0.2212, 0.8483], ["O", "8i", 0.2332, 0.3085, 0.4356]], "relaxed_in": "r²SCAN", "starting_structure": "a measured one from the Crystallography Open Database"}, "ground_state": {"method": "r²SCAN", "program": "our DFT code", "energy_above_hull_meV_per_atom": 5, "magnetic_order_without_4f_moments": "none"}, "notes_on_the_results": {"notes": ["Every transition is moved up by 1.20 eV, which makes the least direct gap 7.25 eV, as in HSE06. The band gap in HSE06 is 7.17 eV, and without phonons nothing is absorbed between the two.", "The transition across r²SCAN's least direct gap, at Γ, is weak: its Kane energy 2|p|²/m is 0.01 eV, as a mean over polarisations (0.00 along a, 0.04 along b and 0.00 along c). The first transition at that point whose mean Kane energy is 1 eV or more lies 1.51 eV higher.", "Direct absorption that is under 1 per μm, but can still matter in a thick piece, begins at the least direct gap of 7.25 eV.", "Some polarisation reaches 1 per μm at 7.46 eV, and at 7.63 eV all of them do, a spread of 0.16 eV. By axis, it is first reached at 7.46 eV along a, 7.60 eV along b and 7.63 eV along c.", "Up to 14 eV, the mean ε₂, smoothed, has a peak of 4.4 at 12.8 eV."]}, "run_times": {"this_property": ["Our DFT code, HSE06 single point with band energies (80 atoms, 8 k-points, bands at 2 k-points): 6.0 min on 32 vCPUs (AMD EPYC).", "Our DFT code, r²SCAN single point with independent-particle optics, 2 runs (80 atoms, 24 k-points): 69 s (1 k-point for the optics, 194 empty bands) and 26 min (253 empty bands) on 16 vCPUs (AMD EPYC).", "Together these used 10 vCPU-hours."]}}